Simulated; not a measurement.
{"formula": "NdCo9Si2", "space_group": "I4_1/amd", "property": "electric field gradients and quadrupole couplings", "method": {"name": "r²SCAN", "program": "our DFT code", "known_error": "In our tests on 74 crystals, none a known magnet or with a U, 83 quadrupole couplings lay typically 10% from the measured ones, but small ones can be far off, and in four salts with nearly degenerate d orbitals Fe's Mössbauer splittings were mostly 1.6 to 3 times too large."}, "notes": ["The gradients are for atoms at rest. Vzz is the tensor's principal value of largest size. A coupling is the size of eQVzz/h, for the isotope's tabulated quadrupole moment Q (Stone, IAEA, INDC(NDS)-0833, 2021). A site's number counts its element's sites in the structure's order.", "The gradients are those of the magnetic state, whose order, uneven filling of the orbitals or slight distortion can give a site a gradient or an asymmetry that the structure's symmetry forbids. Where it makes a site's atoms differ, the largest is given. An NQR line leaves out the hyperfine field of that order, which would split it.", "In our tests on five metals of lanthanides with 4f in the core, each relaxed in both codes, our DFT code's and VASP's gradients at atoms other than the lanthanide and Pt differed by up to a quarter, and small ones and their asymmetries by more.", "Any hyperfine field from the 4f moments of Nd is left out.", "The remaining notes are on the crystal's structure and ground state.", "Nd is calculated as trivalent, with its 4f electrons held in the core, so their moment and levels are left out. Its PAW file is pslibrary's, regenerated with an added f projector that was set by agreement with VASP.", "r²SCAN puts the magnetic metals Cr, Fe and Co too low in energy beside many of their compounds, so one that has been made can seem unstable, most of all where that element is among its competing phases.", "r²SCAN can give a metal moments that are too large, or that the real one lacks, and can choose the wrong order."], "caution": "Some of these results are doubtful; see the notes after them.", "values": {"sites": {"Nd": {"Vzz_1e21_V_per_m2": null}, "Co1": {"Vzz_1e21_V_per_m2": 7.08, "asymmetry": 0.0, "Vzz_axis": "along c", "isotope": "59Co", "quadrupole_coupling_size_MHz": 71.9, "highest_NQR_line_MHz": 15.4}, "Co2": {"Vzz_1e21_V_per_m2": 3.21, "asymmetry": 0.82, "Vzz_axis": "at 47° to its shortest bond (to Co)", "isotope": "59Co", "quadrupole_coupling_size_MHz": 32.6, "highest_NQR_line_MHz": 6.48}, "Si": {"Vzz_1e21_V_per_m2": 2.17, "asymmetry": 0.53}}}, "structure": {"origin_choice": 2, "cell": {"a": 9.572, "c": 6.537}, "sites": [["Nd", "4a", 0, 0.75, 0.125], ["Co", "4b", 0, 0.25, 0.375], ["Co", "32i", 0.1226, 0.0416, 0.1935], ["Si", "8d", 0, 0, 0.5]], "relaxed_in": "r²SCAN", "starting_structure": "a calculated one from the Materials Project"}, "ground_state": {"method": "r²SCAN", "program": "our DFT code", "energy_above_hull_meV_per_atom": 99, "magnetic_order_without_4f_moments": "ferromagnetic"}, "notes_on_the_results": {"notes": ["In 10²¹ V/m², Vzz comes out as +2.05 (asymmetry 0.00) at Nd. That isn't given as a value, since the 4f electrons are frozen as a round shell, which leaves out their own gradient.", "By Löwdin's projections, Co1's d orbitals hold 7.78 electrons, and dxy + dx²−y² − (dxz + dyz)/2 − dz² is +0.16, with z along the axis of Vzz; Co2's d orbitals hold 7.83 electrons, and dxy + dx²−y² − (dxz + dyz)/2 − dz² is +0.08, with z along the axis of Vzz. These counts move charge from anions to cations, so they compare only between sites with like neighbours, and to about 0.03 electron. A positive imbalance makes Vzz more positive, but uneven p orbitals, which aren't counted, often outweigh it.", "At Si, a coarser mesh of k-points may change the gradient by up to a quarter, or by 0.04 × 10²¹ V/m² where it is small.", "Where the asymmetry is near 1, Vzz's sign and axis say little."]}, "run_times": {"this_property": ["Our DFT code, r²SCAN single point with electric field gradients, 2 runs (24 atoms, spin-polarised): 89 s (320 k-points) and 2.2 min (640 k-points) on 16 vCPUs (AMD EPYC).", "Our DFT code, r²SCAN single point (24 atoms, 320 k-points, spin-polarised): 1.8 min on 16 vCPUs (AMD EPYC).", "Together these used 88 vCPU-minutes."]}}